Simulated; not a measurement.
{"formula": "Ba3SrTa2O9", "space_group": "P6_3/mmc", "property": "band gap", "method": {"name": "HSE06, without phonons or spin–orbit coupling, but for the values that name the coupling", "program": "dft"}, "notes": ["The change that spin–orbit coupling makes to the gap is from HSE06 made self-consistent with it.", "The remaining notes are on the crystal's structure and ground state.", "A real form can lie above another if it is made at high pressure or temperature. DFT can also misrank two forms, as r²SCAN puts rutile above anatase, and hcp Co above bcc."], "structure": {"cell": {"a": 6.025, "c": 15.852}, "sites": [["Ba", "2b", 0, 0, 0.25], ["Ba", "4f", "1/3", "2/3", 0.1237], ["Sr", "2a", 0, 0, 0], ["Ta", "4f", "1/3", "2/3", 0.6564], ["O", "6h", 0.5178, 0.0356, 0.25], ["O", "12k", 0.1731, 0.3462, 0.6021]], "relaxed_in": "r²SCAN", "starting_structure": "a calculated one from the Materials Project"}, "values": {"band_gap_eV": 5.49, "gap_type": "direct", "valence_top_at": "Γ", "conduction_bottom_at": "Γ", "least_direct_gap_eV": 5.49, "band_gap_with_spin_orbit_eV": 5.44, "least_direct_gap_with_spin_orbit_eV": 5.44}, "ground_state": {"method": "r²SCAN", "program": "dft", "energy_above_hull_meV_per_atom": 15, "band_gap_eV": 4.47, "band_gap_with_spin_orbit_eV": 4.4, "magnetic_order": "none"}, "notes_on_the_results": {"notes": ["The remaining notes are on the crystal's structure and ground state.", "The crystal lies 15 meV per atom above another structure of this formula, a measured one (COD 2020162) in space group P6_3/m."], "on_the_method": {"known_error": "In our tests on 35 oxides of early transition metals to which it gave over 4 eV, HSE06's gap was always wider than the measured one, mostly an edge of absorption, by 1.0 eV on average."}}, "run_times": {"this_property": ["HSE06 single point with band energies (30 atoms, 18 k-points, bands at 3 k-points): 45 s on 16 vCPUs (AMD EPYC).", "HSE06 single point (30 atoms, 18 k-points): 14 s on 16 vCPUs (AMD EPYC).", "HSE06+SOC single point (30 atoms, 18 k-points): 1.8 min on 32 vCPUs (Intel Xeon).", "Together these used 73 vCPU-minutes."]}}